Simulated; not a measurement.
{"fragment": "CNH", "formula": "CHN", "covered_by": "CN*, 6 in the cell, or 6.4 a nm²", "face": "NiAl(110)", "about": "Part of a network of reactions for the thermal atomic layer deposition of NiAl on itself. The slab was cut from the crystal at rev-vdW-DF2's lattice (a = 2.881 Å), and is 6.2 Å thick, with its lowest 50% of atoms held and Al and Ni outermost. In rev-vdW-DF2 it had the lowest surface energy of 8 endings of 5 low-index faces that aren't polar, each in its smallest cell, at chemical potentials midway between those of the film's equilibria with its two neighbouring solids. In rev-vdW-DF2's tests of this slab with Cl, CO and an adatom, a finer k-mesh than the energies' moved an energy of adsorption by up to 0.02 eV (1.2%), a wider cell (where the site was the same) by 0.01 eV (1.1%), and more held layers by 0.04 eV (2.9%), where the percentages are of those energies' mean size.", "method": "Plane-wave PAW DFT in our DFT code. rev-vdW-DF2 made the structures and vibrations, from starts that learned potentials proposed, and r²SCAN+rVV10, optB88-vdW and RPBE are single points on those structures. optB88-vdW is close kin to rev-vdW-DF2, so their agreement shows little. RPBE has no dispersion, so it binds large fragments too weakly, to the slab and to each other. A star marks what is adsorbed. Energies are electronic, with no zero-point energy unless they say so. PET-MAD ran with D3 dispersion. The slab is Al32Ni32, with its lowest 32 atoms held, in a cell of 0.94 nm² by 22.5 Å, with a dipole correction. Its k-mesh is 2×2 shifted for structures and 3×3 for energies, which are extrapolated from a Gaussian smearing of 0.2 eV. Each energy had a search for lower electronic states. rev-vdW-DF2's also tested for a magnet, and the other methods have spin only where it found one. In a bond or a structure the slab's atoms are marked (s) and the layer's (l), and z is from the slab's highest atom under the layer alone. Atoms count as bonded within 1.22 times the sum of their covalent radii plus 0.1 Å, and hollows of different stacking aren't told apart. Wavenumbers are with the slab held still, so by the reduced mass the stretch of a bond to one of its atoms is too low, by up to about half where that atom is much the lighter. The layer is held still too, so the stretch of a heavy atom's bond to one of its light atoms can be several times too low. The layer's copies are spectators, and whatever the equation names is added to them. Every structure has that same count, which stay whole on the slab but are arranged anew, and its energy is taken against the layer alone, as its own search arranged it, which needn't be the lowest way. What is added can squeeze the spectators into the rest of a small cell, which can cost more than on a wide face at this coverage. Only a metal atom that is added, bare or in a complex, may bond to spectators, and not if one of its ligands is their like. Any other bond to one counts as another species, and so as another step. Whether such a layer would form, or last at a process's temperature, isn't tested here.", "the_layer_alone_in_rev-vdW-DF2": {"copies_by_their_bonds": {"C to 1 Al and 1 Ni; N to 1 Al": 3, "C to 1 Al and 2 Ni; N to 1 Al and 2 Ni": 2, "C to 1 Al and 2 Ni; N to 1 Al and 1 Ni": 1}}, "known_errors": ["Against 9 binding energies of H, O and small molecules on Ru, Rh and Ir, derived from measurements, the mean absolute error was 0.33 eV (29% of the mean size) in rev-vdW-DF2, 0.49 (43%) in r²SCAN+rVV10, 0.33 (29%) in optB88-vdW and 0.29 (25%) in RPBE. In rev-vdW-DF2, all of them were too strong. RPBE's error is mostly that of NH₃ and two alkanes, which it binds too weakly or not at all. In rev-vdW-DF2, 7 differences between them of over 0.2 eV (0.61 on average) were 25% off, and 100% had the right sign. So rev-vdW-DF2 missed our pass mark (0.2 eV and 25%, with differences under 50% off and 85% right in sign). Trends between faces are barely tested. No measured case had a halogen, a precursor or a large ligand, or was on Mo or a compound.", "That check is of clean faces. Among spectators only two values were checked, water's binding among O on Ru and CO's barrier to burning among O on Rh (with 0.44 of a layer, against the measured 0.5), and the mean absolute error was 0.18 eV (20% of the mean size) in rev-vdW-DF2, 0.33 (37%) in r²SCAN+rVV10, 0.18 (21%) in optB88-vdW and 0.27 (30%) in RPBE. These are too few for a pass.", "A lower arrangement may exist. A fragment that is no step's reactant has seldom had such a start.", "Of 161 random states and tops on covered faces, a search twice as long from another seed found one lower by over 0.1 eV for 29 (18%), by 1.12 eV at most, and only a higher one for 25. It found one for 1 of the 2 that had none.", "In 14 random cases with no spin in the narrower cells, VASP's r²SCAN+rVV10 gave the saddles' heights over their two ends within 0.008 eV of this program's on average (1.0% of their mean size), and 0.04 eV at worst."], "search": "The learned potential PET-MAD relaxed 72 starts, and then 48 changes to the lowest. Another learned potential relaxed the lowest again. DFT relaxed 5 of the proposed structures.", "reaction": "CH4(g) + NH3(g) → CNH* + 3 H2(g)", "its_energy_eV": {"covered": {"rev-vdW-DF2": 2.69, "r²SCAN+rVV10": 2.95, "optB88-vdW": 2.64, "RPBE": 3.34, "range": "0.70 eV, 24% of their mean size (0.31 eV without RPBE)", "signs": "agree"}, "clean": {"rev-vdW-DF2": 2.03, "r²SCAN+rVV10": 2.12, "optB88-vdW": 2.0, "RPBE": 2.88}}, "rise_from_the_clean_face_eV": {"rev-vdW-DF2": 0.66, "r²SCAN+rVV10": 0.83, "optB88-vdW": 0.64, "RPBE": 0.46, "range": "0.37 eV, 57% of their mean size (0.19 eV without RPBE)", "signs": "agree"}, "in_rev-vdW-DF2": {"bonded": "C to 1 Ni", "bonded_on_the_clean_face": "C to 2 Al and 2 Ni; N to 1 Al and 1 Ni", "bonds_to_the_slab_Å": {"C1–Ni(s)": [1.79]}, "own_bonds_Å": {"C1–N2": 1.18, "N2–H3": 1.02}, "bader_charge_e": -0.08, "bader_charges_e": {"C1": 0.71, "N2": -1.32, "H3": 0.53}, "work_function_eV": {"the_layer_alone": 5.68, "with_it": 5.42}, "wavenumbers_cm-1": "65 87 320 345 406 440 486 2000 3489", "to_the_nearest_spectators_Å": ["H3–N(l) 2.40", "C1–N(l) 3.64", "C1–N(l) 3.70"], "structure_Å": "C1 0.00 0.00 1.67; N2 0.05 0.14 2.84; H3 0.38 0.78 3.56; Ni(s) -0.03 -0.13 -0.12; N(l) 1.52 2.75 2.79; N(l) -1.99 -3.03 1.96; N(l) -3.60 0.74 1.25"}, "run_times": ["a search for a fragment's layers with the learned potential PET-MAD (96 atoms): 3,418 s on 16 vCPUs (AMD EPYC).", "anneals by molecular dynamics, and relaxations with a learned potential, and not DFT (76 atoms): 113 s on one shared H100.", "relaxations with a learned potential, and not DFT, 2 runs (76 to 79 atoms): 1 s each on one shared H100.", "rev-vdW-DF2 relaxation of a slab in our DFT code, 10 runs (76 to 79 atoms): 31 to 265 s each on 16 vCPUs (AMD EPYC, Intel Xeon).", "rev-vdW-DF2 single point on a slab in our DFT code, with a search for lower electronic states, 3 runs (76 to 79 atoms): 15 to 155 s each on 16 vCPUs (AMD EPYC).", "a search for a fragment's poses with the learned potential PET-MAD (67 atoms): 118 s on 16 vCPUs (AMD EPYC).", "a search for a fragment's poses among spectators with the learned potential PET-MAD (79 atoms): 347 s on 16 vCPUs (Intel Xeon).", "r²SCAN+rVV10 single point on a slab in our DFT code, with a search for lower electronic states, 2 runs (76 to 79 atoms): 74 to 83 s each on 16 vCPUs (AMD EPYC).", "optB88-vdW single point on a slab in our DFT code, with a search for lower electronic states, 2 runs (76 to 79 atoms): 29 to 39 s each on 16 vCPUs (AMD EPYC).", "RPBE single point on a slab in our DFT code, with a search for lower electronic states, 2 runs (76 to 79 atoms): 21 to 25 s each on 16 vCPUs (AMD EPYC).", "rev-vdW-DF2 force constants of an adsorbate by finite differences in our DFT code (79 atoms): 299 s on 16 vCPUs (Intel Xeon)."]}